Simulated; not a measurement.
{"formula": "NaTlBe2F6", "space_group": "C2/c", "property": "refractive index and optical absorption", "method": {"name": "r²SCAN by independent particles, moved to HSE06's gap, without excitons, local fields, phonons or spin–orbit coupling", "program": "dft", "known_error": "In our tests on 54 crystals with direct gaps over 1.2 eV, it missed the refractive index measured below the gap by 3% on average, while Abbe numbers were about a quarter too high, and absorption near the edge was often only half the measured."}, "notes": ["If p, d or f levels of Tl form a band edge, spin–orbit coupling mixes them, which can shrink the spread between polarisations.", "The onsets share the error of HSE06's gap. In our tests on ten halides of Tl or Pb, HSE06 without spin–orbit coupling missed the measured gap by 0.3 eV on average, either way.", "In our tests on five halides of Tl or Pb, HSE06's gap with the coupling was 0.4 to 1.0 eV narrower than the measured one.", "Coordinates of k are in the reciprocal axes of the conventional cell.", "The remaining notes are on the crystal's structure and ground state.", "Without spin–orbit coupling, the gap in r²SCAN of a halide of Tl or Pb is typically about 10% too narrow.", "With spin–orbit coupling a gap in r²SCAN is usually too narrow, so it needn't be nearer the real one than the gap without."], "caution": "Some of these results are doubtful; see the notes after them.", "values": {"refractive_index_at_long_wavelengths": 1.53, "electronic_permittivity": 2.34, "refractive_index_at_589_nm": 1.54, "refractive_index_at_589_nm_by_polarisation": {"at 6° from a": 1.54, "along b": 1.54, "nearly perpendicular to the ab plane": 1.55}, "birefringence_at_long_wavelengths": 0.013, "birefringence_at_589_nm": 0.014, "abbe_number": 49, "onset_of_direct_absorption_at_1_per_μm_eV": 6.79, "onset_above_band_gap_eV": 0.25, "onset_of_direct_absorption_at_10_per_μm_eV": 6.99, "direct_absorption_at_589_nm_per_μm": 0, "efficiency_of_an_ideal_solar_cell_0.5_μm_thick_by_direct_absorption_percent": 0.0}, "structure": {"cell": {"a": 10.044, "b": 10.127, "c": 5.178, "beta": 99.46}, "sites": [["Na", "4e", 0, 0.1053, 0.25], ["Tl", "4e", 0, 0.6942, 0.25], ["Be", "8f", 0.2213, 0.419, 0.2981], ["F", "8f", 0.1256, 0.0744, 0.6524], ["F", "8f", 0.154, 0.2854, 0.2551], ["F", "8f", 0.1694, 0.4928, 0.5388]], "relaxed_in": "r²SCAN", "starting_structure": "a calculated one from the Alexandria database"}, "ground_state": {"method": "r²SCAN", "program": "dft", "energy_above_hull_meV_per_atom": 17, "magnetic_order": "none"}, "notes_on_the_results": {"notes": ["Every transition is moved up by 0.81 eV, which makes the least direct gap 6.79 eV, as in HSE06. The band gap in HSE06 is 6.54 eV, and without phonons nothing is absorbed between the two.", "The transition across r²SCAN's least direct gap, at the zone-boundary point k = (0, 1, 0), is allowed: its Kane energy 2|p|²/m is 2.92 eV, as a mean over polarisations.", "Some polarisation reaches 1 per μm at 6.79 eV, and at 6.96 eV all of them do, a spread of 0.18 eV. The first polarisation lies nearly perpendicular to the bc plane and the last along b, 90° apart.", "Up to 14 eV, the mean ε₂, smoothed by 0.1 eV, has peaks of 3.7 at 7.4 eV, 2.9 at 8.7 eV and 1.4 at 10.3 eV.", "Spin–orbit coupling, which is left out, narrows the least direct gap by 0.28 eV, and may move the onsets by as much."]}, "run_times": {"this_property": ["HSE06 single point with band energies (20 atoms, 24 k-points, bands at 5 k-points): 38 s on 16 vCPUs (Intel Xeon).", "r²SCAN single point with independent-particle optics (20 atoms, 75 k-points, 130 bands, k·p interpolation between the k-points): 85 s on 4 vCPUs (Intel Xeon).", "r²SCAN single point with independent-particle optics (20 atoms, 75 k-points, 1 k-point for the optics, 40 empty bands): 19 s on 4 vCPUs (Intel Xeon).", "Together these used 17 vCPU-minutes."]}}